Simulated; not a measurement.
{"formula": "Ca2Sn3O8", "space_group": "C2/m", "property": "shifts of the vibrations at Γ with pressure", "method": {"name": "harmonic modes at Γ, from force constants by perturbation theory in r²SCAN, in cells with 2% less and more volume, with the shape and atoms relaxed", "program": "The DFT code, with our own scripts for the modes and their slopes", "known_error": "In our tests on 14 insulators without moments, half of 62 measured slopes, all under 10 cm⁻¹ per GPa, were met within 0.4, and nine in ten within 1.1."}, "notes": ["A Grüneisen parameter is −d ln ν/d ln V, and a slope is that times the frequency over the bulk modulus, both at zero pressure and 0 K.", "In our tests, two codes' Grüneisen parameters differed by up to 0.15 for lines above 170 cm⁻¹, and mostly by up to 0.4 for those from 90 to 150, and none under 90 was compared. For a line near 90 cm⁻¹ that pressure softens fast, they were −5.9 and −4.4.", "Polar modes are taken at their transverse frequencies.", "The cell's angles change too, so the axes' changes needn't add up to the volume's.", "The values leave out spin–orbit coupling.", "The remaining notes are on the crystal's structure and ground state.", "The gap in r²SCAN is typically 20 to 30% too narrow, by our tests."], "values": {"highest_mode_slope_cm-1_per_GPa": 4.5, "highest_mode_gruneisen_parameter": 0.86, "least_gruneisen_parameter_of_modes_from_50_cm-1": -0.3, "modes": [{"frequency_cm-1": 121, "symmetry": "Bg", "allowed_in": "Raman", "gruneisen_parameter": -0.3, "slope_cm-1_per_GPa": -0.3, "kinetic_energy_and_motion": "Sn 81%"}, {"frequency_cm-1": 140, "symmetry": "Bu", "allowed_in": "infrared", "gruneisen_parameter": 0.1, "slope_cm-1_per_GPa": 0.1, "kinetic_energy_and_motion": "Sn 88%"}, {"frequency_cm-1": 156, "symmetry": "Au", "allowed_in": "infrared", "gruneisen_parameter": 0.5, "slope_cm-1_per_GPa": 0.6, "kinetic_energy_and_motion": "Sn 61%, Ca 30%"}, {"frequency_cm-1": 172, "symmetry": "Bg", "allowed_in": "Raman", "gruneisen_parameter": 0.44, "slope_cm-1_per_GPa": 0.6, "kinetic_energy_and_motion": "Sn 83%"}, {"frequency_cm-1": 193, "symmetry": "Ag", "allowed_in": "Raman", "gruneisen_parameter": 1.52, "slope_cm-1_per_GPa": 2.5, "kinetic_energy_and_motion": "Ca 61%, O 33%"}, {"frequency_cm-1": 201, "symmetry": "Bu", "allowed_in": "infrared", "gruneisen_parameter": 1.99, "slope_cm-1_per_GPa": 3.4, "kinetic_energy_and_motion": "Ca 81%, Sn 16%"}, {"frequency_cm-1": 207, "symmetry": "Ag", "allowed_in": "Raman", "gruneisen_parameter": 1.73, "slope_cm-1_per_GPa": 3.0, "kinetic_energy_and_motion": "Ca 82%"}, {"frequency_cm-1": 216, "symmetry": "Au", "allowed_in": "infrared", "gruneisen_parameter": 1.59, "slope_cm-1_per_GPa": 2.9, "kinetic_energy_and_motion": "Sn 48%, Ca 47%"}, {"frequency_cm-1": 227, "symmetry": "Bu", "allowed_in": "infrared", "gruneisen_parameter": 1.55, "slope_cm-1_per_GPa": 3.0, "kinetic_energy_and_motion": "Ca 58%, O 35%"}, {"frequency_cm-1": 235, "symmetry": "Bg", "allowed_in": "Raman", "gruneisen_parameter": 1.66, "slope_cm-1_per_GPa": 3.3, "kinetic_energy_and_motion": "O 60%, Ca 36%"}, {"frequency_cm-1": 238, "symmetry": "Ag", "allowed_in": "Raman", "gruneisen_parameter": 1.18, "slope_cm-1_per_GPa": 2.4, "kinetic_energy_and_motion": "O 62%, Ca 37%"}, {"frequency_cm-1": 269, "symmetry": "Bu", "allowed_in": "infrared", "gruneisen_parameter": 0.96, "slope_cm-1_per_GPa": 2.2, "kinetic_energy_and_motion": "Sn 62%, O 29%"}, {"frequency_cm-1": 284, "symmetry": "Bg", "allowed_in": "Raman", "gruneisen_parameter": 1.37, "slope_cm-1_per_GPa": 3.3, "kinetic_energy_and_motion": "Ca 45%, O 40%, Sn 15%"}, {"frequency_cm-1": 300, "symmetry": "Ag", "allowed_in": "Raman", "gruneisen_parameter": 1.21, "slope_cm-1_per_GPa": 3.0, "kinetic_energy_and_motion": "Sn 72%, Ca 18%"}, {"frequency_cm-1": 307, "symmetry": "Au", "allowed_in": "infrared", "gruneisen_parameter": 1.31, "slope_cm-1_per_GPa": 3.4, "kinetic_energy_and_motion": "O 91%"}, {"frequency_cm-1": 307, "symmetry": "Bu", "allowed_in": "infrared", "gruneisen_parameter": 0.8, "slope_cm-1_per_GPa": 2.1, "kinetic_energy_and_motion": "O 61%, Sn 26%"}, {"frequency_cm-1": 351, "symmetry": "Bg", "allowed_in": "Raman", "gruneisen_parameter": 1.08, "slope_cm-1_per_GPa": 3.2, "kinetic_energy_and_motion": "O 97%; stretches Sn–O"}, {"frequency_cm-1": 352, "symmetry": "Bu", "allowed_in": "infrared", "gruneisen_parameter": 1.16, "slope_cm-1_per_GPa": 3.4, "kinetic_energy_and_motion": "O 67%, Sn 25%"}, {"frequency_cm-1": 369, "symmetry": "Ag", "allowed_in": "Raman", "gruneisen_parameter": 1.02, "slope_cm-1_per_GPa": 3.2, "kinetic_energy_and_motion": "O 99%"}, {"frequency_cm-1": 388, "symmetry": "Bu", "allowed_in": "infrared", "gruneisen_parameter": 0.96, "slope_cm-1_per_GPa": 3.1, "kinetic_energy_and_motion": "O 89%; stretches Sn–O"}, {"frequency_cm-1": 390, "symmetry": "Au", "allowed_in": "infrared", "gruneisen_parameter": 1.14, "slope_cm-1_per_GPa": 3.7, "kinetic_energy_and_motion": "O 87%; stretches Sn–O"}, {"frequency_cm-1": 444, "symmetry": "Ag", "allowed_in": "Raman", "gruneisen_parameter": 0.82, "slope_cm-1_per_GPa": 3.1, "kinetic_energy_and_motion": "O 99%; stretches Sn–O"}, {"frequency_cm-1": 451, "symmetry": "Bg", "allowed_in": "Raman", "gruneisen_parameter": 1.39, "slope_cm-1_per_GPa": 5.3, "kinetic_energy_and_motion": "O 97%; stretches Sn–O"}, {"frequency_cm-1": 467, "symmetry": "Au", "allowed_in": "infrared", "gruneisen_parameter": 1.12, "slope_cm-1_per_GPa": 4.4, "kinetic_energy_and_motion": "O 95%; stretches Sn–O"}, {"frequency_cm-1": 473, "symmetry": "Ag", "allowed_in": "Raman", "gruneisen_parameter": 1.19, "slope_cm-1_per_GPa": 4.7, "kinetic_energy_and_motion": "O 95%; stretches Sn–O"}, {"frequency_cm-1": 483, "symmetry": "Bu", "allowed_in": "infrared", "gruneisen_parameter": 1.18, "slope_cm-1_per_GPa": 4.8, "kinetic_energy_and_motion": "O 78%, Sn 21%; stretches Sn–O"}, {"frequency_cm-1": 500, "symmetry": "Bg", "allowed_in": "Raman", "gruneisen_parameter": 1.13, "slope_cm-1_per_GPa": 4.7, "kinetic_energy_and_motion": "O 93%; stretches Sn–O"}, {"frequency_cm-1": 521, "symmetry": "Au", "allowed_in": "infrared", "gruneisen_parameter": 1.45, "slope_cm-1_per_GPa": 6.3, "kinetic_energy_and_motion": "O 93%; stretches Sn–O"}, {"frequency_cm-1": 535, "symmetry": "Bu", "allowed_in": "infrared", "gruneisen_parameter": 1.18, "slope_cm-1_per_GPa": 5.3, "kinetic_energy_and_motion": "O 88%; stretches Sn–O"}, {"frequency_cm-1": 544, "symmetry": "Bu", "allowed_in": "infrared", "gruneisen_parameter": 1.11, "slope_cm-1_per_GPa": 5.0, "kinetic_energy_and_motion": "O 95%; stretches Sn–O"}, {"frequency_cm-1": 554, "symmetry": "Ag", "allowed_in": "Raman", "gruneisen_parameter": 0.86, "slope_cm-1_per_GPa": 4.0, "kinetic_energy_and_motion": "O 98%; stretches Sn–O"}, {"frequency_cm-1": 556, "symmetry": "Bg", "allowed_in": "Raman", "gruneisen_parameter": 1.07, "slope_cm-1_per_GPa": 5.0, "kinetic_energy_and_motion": "O 95%; stretches Sn–O"}, {"frequency_cm-1": 580, "symmetry": "Au", "allowed_in": "infrared", "gruneisen_parameter": 0.77, "slope_cm-1_per_GPa": 3.7, "kinetic_energy_and_motion": "O 97%; stretches Sn–O"}, {"frequency_cm-1": 599, "symmetry": "Bu", "allowed_in": "infrared", "gruneisen_parameter": 1.1, "slope_cm-1_per_GPa": 5.5, "kinetic_energy_and_motion": "O 97%; stretches Sn–O"}, {"frequency_cm-1": 616, "symmetry": "Ag", "allowed_in": "Raman", "gruneisen_parameter": 1.11, "slope_cm-1_per_GPa": 5.7, "kinetic_energy_and_motion": "O 100%; stretches Sn–O"}, {"frequency_cm-1": 629, "symmetry": "Ag", "allowed_in": "Raman", "gruneisen_parameter": 0.86, "slope_cm-1_per_GPa": 4.5, "kinetic_energy_and_motion": "O 98%; stretches Sn–O"}], "bulk_modulus_GPa": 119, "percent_change_of_axes_for_1_percent_of_volume": {"a": 0.43, "b": 0.26, "c": 0.26}}, "structure": {"cell": {"a": 11.362, "b": 6.349, "c": 5.335, "beta": 110.6}, "sites": [["Ca", "4i", 0.2803, 0, 0.8453], ["Sn", "2a", 0, 0, 0], ["Sn", "4h", 0, 0.2619, 0.5], ["O", "4i", 0.1013, 0, 0.4136], ["O", "4i", 0.392, 0, 0.5585], ["O", "8j", 0.1089, 0.2206, 0.8972]], "relaxed_in": "r²SCAN", "starting_structure": "a calculated one from the Materials Project"}, "ground_state": {"method": "r²SCAN", "program": "dft", "energy_above_hull_meV_per_atom": 17, "magnetic_order": "none"}, "notes_on_the_results": {"notes": ["A separate calculation of its harmonic spectrum, by frozen waves, found no imaginary mode at its own wavevectors."]}, "run_times": {"this_property": ["r²SCAN relaxation in a fixed cell, 7 runs (13 atoms, 216 k-points): from 7 s (2 steps) to 13 s (5 steps) on 16 vCPUs (AMD EPYC), summing to 76 s.", "r²SCAN DFPT Γ-point phonons with their ground state, 3 runs (13 atoms, 60 k-points): 17 to 22 s each on 16 vCPUs, summing to 59 s.", "Together these used 36 vCPU-minutes."]}}